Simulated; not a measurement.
{"formula": "In2F3", "space_group": "C2/m", "property": "surface energy and band edges", "of": {"face": "(1 0 0)", "termination": "In, with F at 1.04 Å beneath it as cut"}, "method": {"name": "r²SCAN on a slab, with HSE06 for the band edges that are marked so", "program": "dft", "known_error": "In our tests on ten faces, ionisation energies were on average 0.4 eV off in HSE06 and 0.8 in r²SCAN, and up to 1.1 and 1.7 too low (MgO), and seven faces' affinities 0.3 and 0.4 eV off on average, and up to 0.9 and 1.2; the surface energy is untested."}, "notes": ["The cut isn't flat, but goes round some atoms.", "The cut breaks 15.6 In–F (2.55 Å) bonds per nm², for the two new faces together.", "The slab is bare and stoichiometric. A learned potential (PET-OMat) chose its cut and starting positions, from which r²SCAN relaxed it, with its middle held. A reconstruction may have been missed.", "The remaining notes are on the crystal's structure and ground state.", "The gap of a halide in r²SCAN is typically 25 to 35% too narrow, by our tests."], "caution": "Some of these results are doubtful; see the notes after them.", "structure": {"cell": {"a": 15.227, "b": 4.276, "c": 5.999, "beta": 112.8}, "sites": [["In", "4i", 0.0349, 0, 0.2507], ["In", "4i", 0.2676, 0, 0.7979], ["F", "4i", 0.0874, 0, 0.6434], ["F", "4i", 0.1932, 0, 0.377], ["F", "4i", 0.438, 0, 0.6792]], "relaxed_in": "r²SCAN", "starting_structure": "a calculated one from the Alexandria database", "slab": {"atoms": 30, "thickness_A": 21.1, "surface_cell": {"a": 4.28, "b": 6.0, "gamma": 90.0}}}, "values": {"surface_energy_J_per_m2": 0.12, "ionisation_energy_eV": 4.83, "electron_affinity_eV": 3.55, "ionisation_energy_hse06_eV": 4.96, "electron_affinity_hse06_eV": 3.25, "gap_at_face_eV": 1.28, "tensile_surface_stress_averaged_over_directions_N_per_m": 0.2, "outer_atoms_move_out_from_slab_middle_A": {"In": -0.71}}, "ground_state": {"method": "r²SCAN", "program": "dft", "energy_above_hull_meV_per_atom": 1, "magnetic_order": "none"}, "notes_on_the_results": {"notes": ["Relaxing forms new In–F bonds of 2.43 Å in place of severed ones.", "It moves In atoms by up to 1.9 Å, so the values are of a face that has rearranged, and may no longer end as it was cut.", "The face is weakly bound and r²SCAN lacks long-range dispersion forces, so its surface energy may be too low."]}, "run_times": {"this_property": ["The learned potential PET-OMat, first guess at the structure, which DFT may not use (10 atoms): 12 s on 4 vCPUs (AMD EPYC).", "The learned potential PET-OMat, screening and relaxations of candidate slabs, 3 runs (at most 128 atoms): from 73 s (1 face) to 7.2 min (14 faces) on 16 vCPUs (AMD EPYC), summing to 9.7 min.", "r²SCAN relaxation in a fixed cell, 6 runs (cell with vacuum): from 7 s (20 atoms, 12 k-points, 9 steps) to 33 s (50 atoms, 9 k-points, 6 steps) on 16 vCPUs (AMD EPYC), summing to 89 s.", "r²SCAN single point, 5 runs (cell with vacuum): from 5 s (20 atoms, 20 k-points) to 28 s (50 atoms, 12 k-points) on 16 vCPUs, summing to 56 s.", "r²SCAN single point, 7 runs: from 11 s (10 atoms, 80 k-points) to 43 s (30 atoms, 6 k-points, cell with vacuum) on 4 vCPUs (Intel Xeon), summing to 2.7 min.", "r²SCAN single point with band energies, 3 runs (cell with vacuum): from 28 s (50 atoms, 12 k-points, bands at 29 k-points) to 63 s (30 atoms, 20 k-points, bands at 46 k-points) on 16 vCPUs, summing to 2.4 min.", "r²SCAN single point with band energies, 2 runs (10 atoms, bands at 1 k-point): 6 s (48 k-points) and 8 s (100 k-points) on 4 vCPUs (Intel Xeon).", "HSE06 single point with band energies (10 atoms, 100 k-points, bands at 3 k-points): 22 s on 16 vCPUs (AMD EPYC).", "HSE06 single point, 3 runs (cell with vacuum): from 13 s (20 atoms, 9 k-points) to 67 s (30 atoms, 9 k-points) on 16 vCPUs, summing to 1.8 min.", "Together these used 4.6 vCPU-hours.", "These runs were for 3 cuts of its faces together."]}}